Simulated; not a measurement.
{"formula": "La5CuPb3", "space_group": "P6_3/mcm", "property": "electric field gradients and quadrupole couplings", "method": {"name": "r²SCAN", "program": "dft", "known_error": "In our tests on 74 crystals, none a known magnet or with a U, 83 quadrupole couplings lay typically 10% from the measured ones, but small ones can be far off, and in four salts with nearly degenerate d orbitals Fe's Mössbauer splittings were mostly 1.6 to 3 times too large."}, "notes": ["The gradients are for atoms at rest. Vzz is the tensor's principal value of largest size. A coupling is the size of eQVzz/h, for the isotope's tabulated quadrupole moment Q (Stone, IAEA, INDC(NDS)-0833, 2021). A site's number counts its element's sites in the structure's order.", "Spin–orbit coupling is left out, which can move the gradients at and beside Pb. In our tests it moved some heavy elements' by next to nothing, and Bi's in Bi₂Se₃ by over half.", "We haven't compared a gradient at Pb with measurement, so the known error doesn't cover it.", "The gradients are those of the magnetic state, whose order, uneven filling of the orbitals or slight distortion can give a site a gradient or an asymmetry that the structure's symmetry forbids. Where it makes a site's atoms differ, the largest is given. An NQR line leaves out the hyperfine field of that order, which would split it.", "The remaining notes are on the crystal's structure and ground state.", "r²SCAN can give a metal moments that are too large, or that the real one lacks, and can choose the wrong order."], "caution": "Some of these results are doubtful; see the notes after them.", "structure": {"cell": {"a": 9.749, "c": 7.054}, "sites": [["La", "4d", "1/3", "2/3", 0], ["La", "6g", 0.2571, 0, 0.25], ["Cu", "2b", 0, 0, 0], ["Pb", "6g", 0.6148, 0, 0.25]], "relaxed_in": "r²SCAN", "starting_structure": "a calculated one from the Materials Project"}, "values": {"sites": {"La1": {"Vzz_1e21_V_per_m2": 6.27, "asymmetry": 0.0, "isotope": "139La", "quadrupole_coupling_size_MHz": 31.2, "highest_NQR_line_MHz": 6.7}, "La2": {"Vzz_1e21_V_per_m2": -4.22, "asymmetry": 0.77, "isotope": "139La", "quadrupole_coupling_size_MHz": 21.0, "highest_NQR_line_MHz": 4.22}, "Cu": {"Vzz_1e21_V_per_m2": -1.96, "asymmetry": 0.0, "Vzz_axis": "along c", "isotope": "63Cu", "quadrupole_coupling_size_MHz": 10.4, "highest_NQR_line_MHz": 5.2}, "Pb": {"Vzz_1e21_V_per_m2": 19.9, "asymmetry": 0.54}}}, "ground_state": {"method": "r²SCAN", "program": "dft", "energy_above_hull_meV_per_atom": 38, "magnetic_order": "ferromagnetic"}, "notes_on_the_results": {"notes": ["By Löwdin's projections, Cu's d orbitals hold 9.74 electrons, and dxy + dx²−y² − (dxz + dyz)/2 − dz² is +0.01, with z along the axis of Vzz. These counts move charge from anions to cations, so they compare only between sites with like neighbours, and to about 0.03 electron. A positive imbalance makes Vzz more positive, but uneven p orbitals, which aren't counted, often outweigh it.", "At La1, La2 and Pb, a coarser mesh of k-points may change the gradient by up to a quarter, or by 0.04 × 10²¹ V/m² where it is small."]}, "run_times": {"this_property": ["r²SCAN single point with electric field gradients, 2 runs (18 atoms, spin-polarised): 46 s (175 k-points) and 1.7 min (441 k-points) on 16 vCPUs (AMD EPYC).", "r²SCAN single point (18 atoms, 252 k-points, spin-polarised): 1.8 min on 16 vCPUs (AMD EPYC).", "Together these used 68 vCPU-minutes."]}}